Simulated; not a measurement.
{"material": "amorphous Hf₀.₇Sc₀.₃O₁.₈₅ on 4H-SiC", "family": "amorphous insulators on GaN and silicon carbide", "design": {"channel": "4H-SiC", "host": "Hf", "guest": "Sc", "share": 0.3, "nitrogen": 0}, "what": "one periodic stack of amorphous Hf₀.₇Sc₀.₃O₁.₈₅ and 4H-SiC(0001), with two interfaces", "formula": "Hf23Sc10C120H24O73Si120", "method": "Quenched from the melt with the learned potential PET-MAD, and partly relaxed in r²SCAN with the channel's inner planes held. The barriers use this stack's line-up, HSE06 edges for the channel, and dielectric-dependent PBE0 edges for the vibrating glass. The channel is two mirrored halves, whose backs are capped with hydrogen and face each other across a gap.", "check_against_measurements": {"summary": "Barriers for holes were compared with 18 photoemission values from three groups, mostly of simple oxides on GaN. A change of insulator within one group's values was 0.63 eV off, against 1.03 eV for predicting no change, but among the metal oxides alone it was hardly better than predicting no change. Barriers for electrons failed the same check (1.6 eV off, no better than no change), and oxynitrides, the interface's own dipole and the other properties are unchecked.", "properties": {"barrier for holes": {"bar": "missed, with an error in a change of 0.63 eV, where 0.5 was allowed and predicting no change gives 1.03", "least_change_taken_as_resolved": "0.65 eV"}}, "failed": {"barrier for electrons": "an error in a change of 1.63 eV, against a bar of 0.50 and 1.60 for predicting no change"}}, "known_limit": "Against 12 measured cases on GaN and SiC, ten of this method's conduction edges were within about 0.8 eV, as often high as low. MgO's was about 3 eV too low, and that of an oxide of Al and Ti 1.5 eV too high. So a change in the barrier for electrons between insulators was no better than predicting none.", "caveats": ["By our own rule, a cell is partly crystallised if its cations' strongest Bragg peak is over half a perfect crystal's. Glassy ones have 0.15 to 0.4 of it, and some lie between.", "The hybrid's gaps of these glasses can miss those of real films by about 2 eV either way. Silica's is 9.9 eV against a measured 8.9 (Afanas'ev and Stesmans, 2000), and MgO's barriers on GaN are 2.3 eV for holes and 0.1 for electrons, against a measured 1.2 and 2.8 (Supardan and colleagues, 2019)."], "against_photoemission": "This very pair wasn't compared. In the check's HfO₂ on 4H-SiC, the insulator's conduction edge over the channel's valence edge is 0.23 eV above one group's measured value, and the barrier for holes is 0.57 eV above one group's measured value. This design may miss by another amount.", "quench_ps": 14.1, "partly_crystallised": false, "strongest_bragg_peak_of_the_cations": 0.31, "barriers_ev": {"electrons": 0.747, "holes": 2.322}, "r2scan_gap_at_one_k_point_ev": 2.869, "largest_force_left_ev_angstrom": 0.081, "structure_from_learned_potential": {"lattice_angstrom": [[9.228, 5.328, 0.0], [-9.228, 5.328, 0.0], [0.0, 0.0, 43.567]], "sites_fractional": [["Si", 0.0021, 0.4993, 0.6301], ["Si", 0.1653, 0.8347, 0.6273], ["Si", 0.9984, 0.9996, 0.6301], ["Si", 0.1715, 0.3352, 0.6297], ["Si", 0.3322, 0.6699, 0.6312], ["Si", 0.3321, 0.166, 0.6293], ["Si", 0.5038, 0.5013, 0.6299], ["Si", 0.6691, 0.836, 0.6302], ["Si", 0.5, 0.0021, 0.6297], ["Si", 0.667, 0.3326, 0.6277], ["Si", 0.8336, 0.6678, 0.6272], ["Si", 0.8335, 0.1682, 0.6302], ["C", 0.1656, 0.667, 0.6147], ["C", 0.3339, 0.0013, 0.6147], ["C", 0.1661, 0.1662, 0.6153], ["C", 0.3365, 0.5032, 0.616], ["C", 0.5005, 0.8347, 0.6161], ["C", 0.4992, 0.3326, 0.6148], ["C", 0.6661, 0.6681, 0.6145], ["C", 0.8348, 0.0027, 0.6153], ["C", 0.6677, 0.1666, 0.6145], ["C", 0.8353, 0.4995, 0.6145], ["C", 0.9997, 0.8359, 0.614], ["C", 0.0023, 0.3332, 0.6158], ["Si", 0.1663, 0.6663, 0.5714], ["Si", 0.3337, 0.0004, 0.5712], ["Si", 0.1663, 0.1665, 0.5716], ["Si", 0.3341, 0.501, 0.572], ["Si", 0.5, 0.8334, 0.5721], ["Si", 0.4995, 0.3331, 0.5713], ["Si", 0.6659, 0.6669, 0.5713], ["Si", 0.8338, 0.0007, 0.5717], ["Si", 0.667, 0.1663, 0.5712], ["Si", 0.834, 0.4998, 0.5712], ["Si", 0.9998, 0.8341, 0.5709], ["Si", 0.0003, 0.3332, 0.5718], ["C", 0.1667, 0.5, 0.5569], ["C", 0.3333, 0.8333, 0.5569], ["C", 0.1667, 1.0, 0.5569], ["C", 0.3333, 0.3333, 0.5569], ["C", 0.5, 0.6667, 0.5569], ["C", 0.5, 0.1667, 0.5569], ["C", 0.6667, 0.5, 0.5569], ["C", 0.8333, 0.8333, 0.5569], ["C", 0.6667, 1.0, 0.5569], ["C", 0.8333, 0.3333, 0.5569], ["C", 0.0, 0.6667, 0.5569], ["C", 0.0, 0.1667, 0.5569], ["Si", 0.1667, 0.5, 0.5134], ["Si", 0.3333, 0.8333, 0.5134], ["Si", 0.1667, 1.0, 0.5134], ["Si", 0.3333, 0.3333, 0.5134], ["Si", 0.5, 0.6667, 0.5134], ["Si", 0.5, 0.1667, 0.5134], ["Si", 0.6667, 0.5, 0.5134], ["Si", 0.8333, 0.8333, 0.5134], ["Si", 0.6667, 1.0, 0.5134], ["Si", 0.8333, 0.3333, 0.5134], ["Si", 0.0, 0.6667, 0.5134], ["Si", 0.0, 0.1667, 0.5134], ["C", 0.1667, 0.6667, 0.499], ["C", 0.3333, 0.0, 0.499], ["C", 0.1667, 0.1667, 0.499], ["C", 0.3333, 0.5, 0.499], ["C", 0.5, 0.8333, 0.499], ["C", 0.5, 0.3333, 0.499], ["C", 0.6667, 0.6667, 0.499], ["C", 0.8333, 0.0, 0.499], ["C", 0.6667, 0.1667, 0.499], ["C", 0.8333, 0.5, 0.499], ["C", 0.0, 0.8333, 0.499], ["C", 0.0, 0.3333, 0.499], ["Si", 0.1667, 0.6667, 0.4556], ["Si", 0.3333, 0.0, 0.4556], ["Si", 0.1667, 0.1667, 0.4556], ["Si", 0.3333, 0.5, 0.4556], ["Si", 0.5, 0.8333, 0.4556], ["Si", 0.5, 0.3333, 0.4556], ["Si", 0.6667, 0.6667, 0.4556], ["Si", 0.8333, 0.0, 0.4556], ["Si", 0.6667, 0.1667, 0.4556], ["Si", 0.8333, 0.5, 0.4556], ["Si", 0.0, 0.8333, 0.4556], ["Si", 0.0, 0.3333, 0.4556], ["C", 1.0, 0.5, 0.4413], ["C", 0.1667, 0.8333, 0.4413], ["C", 0.0, 0.0, 0.4413], ["C", 0.1667, 0.3333, 0.4413], ["C", 0.3333, 0.6667, 0.4413], ["C", 0.3333, 0.1667, 0.4413], ["C", 0.5, 0.5, 0.4413], ["C", 0.6667, 0.8333, 0.4413], ["C", 0.5, 1.0, 0.4413], ["C", 0.6667, 0.3333, 0.4413], ["C", 0.8333, 0.6667, 0.4413], ["C", 0.8333, 0.1667, 0.4413], ["Si", 1.0, 0.5, 0.3978], ["Si", 0.1667, 0.8333, 0.3978], ["Si", 0.0, 0.0, 0.3978], ["Si", 0.1667, 0.3333, 0.3978], ["Si", 0.3333, 0.6667, 0.3978], ["Si", 0.3333, 0.1667, 0.3978], ["Si", 0.5, 0.5, 0.3978], ["Si", 0.6667, 0.8333, 0.3978], ["Si", 0.5, 1.0, 0.3978], ["Si", 0.6667, 0.3333, 0.3978], ["Si", 0.8333, 0.6667, 0.3978], ["Si", 0.8333, 0.1667, 0.3978], ["C", 0.1667, 0.6667, 0.3834], ["C", 0.3333, 0.0, 0.3834], ["C", 0.1667, 0.1667, 0.3834], ["C", 0.3333, 0.5, 0.3834], ["C", 0.5, 0.8333, 0.3834], ["C", 0.5, 0.3333, 0.3834], ["C", 0.6667, 0.6667, 0.3834], ["C", 0.8333, 0.0, 0.3834], ["C", 0.6667, 0.1667, 0.3834], ["C", 0.8333, 0.5, 0.3834], ["C", 0.0, 0.8333, 0.3834], ["C", 0.0, 0.3333, 0.3834], ["H", 0.1667, 0.6667, 0.3588], ["H", 0.3333, 0.0, 0.3588], ["H", 0.1667, 0.1667, 0.3588], ["H", 0.3333, 0.5, 0.3588], ["H", 0.5, 0.8333, 0.3588], ["H", 0.5, 0.3333, 0.3588], ["H", 0.6667, 0.6667, 0.3588], ["H", 0.8333, 0.0, 0.3588], ["H", 0.6667, 0.1667, 0.3588], ["H", 0.8333, 0.5, 0.3588], ["H", 0.0, 0.8333, 0.3588], ["H", 0.0, 0.3333, 0.3588], ["Si", 0.0006, 0.5021, 0.0003], ["Si", 0.1655, 0.8361, 1.0], ["Si", 0.0014, 0.0037, 0.0002], ["Si", 0.1679, 0.3377, 0.001], ["Si", 0.3335, 0.6694, 0.0003], ["Si", 0.3371, 0.1686, 0.0011], ["Si", 0.5012, 0.5038, 0.9993], ["Si", 0.6682, 0.8342, 0.9995], ["Si", 0.501, 0.0013, 1.0], ["Si", 0.6675, 0.3352, 0.9992], ["Si", 0.8372, 0.67, 0.9981], ["Si", 0.8335, 0.1698, 0.0001], ["C", 0.1665, 0.6694, 0.0143], ["C", 0.3342, 0.0007, 0.0146], ["C", 0.1682, 0.1697, 0.0144], ["C", 0.3345, 0.502, 0.0146], ["C", 0.5021, 0.8349, 0.014], ["C", 0.5023, 0.3374, 0.014], ["C", 0.6692, 0.6682, 0.0135], ["C", 0.8338, 0.0027, 0.0139], ["C", 0.668, 0.169, 0.0145], ["C", 0.8339, 0.5029, 0.0136], ["C", 0.9992, 0.8364, 0.0142], ["C", 0.0002, 0.3346, 0.0146], ["Si", 0.1666, 0.6673, 0.0576], ["Si", 0.3335, 0.9999, 0.0578], ["Si", 0.1668, 0.1671, 0.0579], ["Si", 0.3336, 0.5002, 0.0579], ["Si", 0.5005, 0.8336, 0.0575], ["Si", 0.5007, 0.3344, 0.0576], ["Si", 0.6672, 0.6668, 0.0573], ["Si", 0.8332, 0.0003, 0.0576], ["Si", 0.667, 0.1672, 0.0577], ["Si", 0.8332, 0.5007, 0.0573], ["Si", 0.9995, 0.8336, 0.0576], ["Si", 0.9998, 0.3334, 0.058], ["C", 0.1667, 0.5, 0.0721], ["C", 0.3333, 0.8333, 0.0721], ["C", 0.1667, 1.0, 0.0721], ["C", 0.3333, 0.3333, 0.0721], ["C", 0.5, 0.6667, 0.0721], ["C", 0.5, 0.1667, 0.0721], ["C", 0.6667, 0.5, 0.0721], ["C", 0.8333, 0.8333, 0.0721], ["C", 0.6667, 1.0, 0.0721], ["C", 0.8333, 0.3333, 0.0721], ["C", 0.0, 0.6667, 0.0721], ["C", 0.0, 0.1667, 0.0721], ["Si", 0.1667, 0.5, 0.1156], ["Si", 0.3333, 0.8333, 0.1156], ["Si", 0.1667, 1.0, 0.1156], ["Si", 0.3333, 0.3333, 0.1156], ["Si", 0.5, 0.6667, 0.1156], ["Si", 0.5, 0.1667, 0.1156], ["Si", 0.6667, 0.5, 0.1156], ["Si", 0.8333, 0.8333, 0.1156], ["Si", 0.6667, 1.0, 0.1156], ["Si", 0.8333, 0.3333, 0.1156], ["Si", 0.0, 0.6667, 0.1156], ["Si", 0.0, 0.1667, 0.1156], ["C", 0.1667, 0.6667, 0.1301], ["C", 0.3333, 0.0, 0.1301], ["C", 0.1667, 0.1667, 0.1301], ["C", 0.3333, 0.5, 0.1301], ["C", 0.5, 0.8333, 0.1301], ["C", 0.5, 0.3333, 0.1301], ["C", 0.6667, 0.6667, 0.1301], ["C", 0.8333, 0.0, 0.1301], ["C", 0.6667, 0.1667, 0.1301], ["C", 0.8333, 0.5, 0.1301], ["C", 0.0, 0.8333, 0.1301], ["C", 0.0, 0.3333, 0.1301], ["Si", 0.1667, 0.6667, 0.1734], ["Si", 0.3333, 0.0, 0.1734], ["Si", 0.1667, 0.1667, 0.1734], ["Si", 0.3333, 0.5, 0.1734], ["Si", 0.5, 0.8333, 0.1734], ["Si", 0.5, 0.3333, 0.1734], ["Si", 0.6667, 0.6667, 0.1734], ["Si", 0.8333, 0.0, 0.1734], ["Si", 0.6667, 0.1667, 0.1734], ["Si", 0.8333, 0.5, 0.1734], ["Si", 0.0, 0.8333, 0.1734], ["Si", 0.0, 0.3333, 0.1734], ["C", 1.0, 0.5, 0.1877], ["C", 0.1667, 0.8333, 0.1877], ["C", 0.0, 0.0, 0.1877], ["C", 0.1667, 0.3333, 0.1877], ["C", 0.3333, 0.6667, 0.1877], ["C", 0.3333, 0.1667, 0.1877], ["C", 0.5, 0.5, 0.1877], ["C", 0.6667, 0.8333, 0.1877], ["C", 0.5, 1.0, 0.1877], ["C", 0.6667, 0.3333, 0.1877], ["C", 0.8333, 0.6667, 0.1877], ["C", 0.8333, 0.1667, 0.1877], ["Si", 1.0, 0.5, 0.2312], ["Si", 0.1667, 0.8333, 0.2312], ["Si", 0.0, 0.0, 0.2312], ["Si", 0.1667, 0.3333, 0.2312], ["Si", 0.3333, 0.6667, 0.2312], ["Si", 0.3333, 0.1667, 0.2312], ["Si", 0.5, 0.5, 0.2312], ["Si", 0.6667, 0.8333, 0.2312], ["Si", 0.5, 1.0, 0.2312], ["Si", 0.6667, 0.3333, 0.2312], ["Si", 0.8333, 0.6667, 0.2312], ["Si", 0.8333, 0.1667, 0.2312], ["C", 0.1667, 0.6667, 0.2456], ["C", 0.3333, 0.0, 0.2456], ["C", 0.1667, 0.1667, 0.2456], ["C", 0.3333, 0.5, 0.2456], ["C", 0.5, 0.8333, 0.2456], ["C", 0.5, 0.3333, 0.2456], ["C", 0.6667, 0.6667, 0.2456], ["C", 0.8333, 0.0, 0.2456], ["C", 0.6667, 0.1667, 0.2456], ["C", 0.8333, 0.5, 0.2456], ["C", 0.0, 0.8333, 0.2456], ["C", 0.0, 0.3333, 0.2456], ["H", 0.1667, 0.6667, 0.2702], ["H", 0.3333, 0.0, 0.2702], ["H", 0.1667, 0.1667, 0.2702], ["H", 0.3333, 0.5, 0.2702], ["H", 0.5, 0.8333, 0.2702], ["H", 0.5, 0.3333, 0.2702], ["H", 0.6667, 0.6667, 0.2702], ["H", 0.8333, 0.0, 0.2702], ["H", 0.6667, 0.1667, 0.2702], ["H", 0.8333, 0.5, 0.2702], ["H", 0.0, 0.8333, 0.2702], ["H", 0.0, 0.3333, 0.2702], ["O", 0.5337, 0.1129, 0.7395], ["O", 0.333, 0.662, 0.9634], ["O", 0.151, 0.5565, 0.7261], ["Hf", 0.8221, 0.9369, 0.7025], ["O", 0.812, 0.3308, 0.9069], ["O", 0.8285, 0.6639, 0.664], ["O", 0.9009, 0.086, 0.7796], ["O", 0.3365, 0.1704, 0.9637], ["O", 0.3151, 0.6751, 0.668], ["O", 0.0398, 0.4849, 0.8455], ["O", 0.6241, 0.7589, 0.8357], ["Hf", 0.7093, 0.0613, 0.769], ["O", 0.6517, 0.5306, 0.889], ["O", 0.6917, 0.007, 0.7224], ["Sc", 0.8798, 0.4412, 0.8113], ["O", 0.1818, 0.8168, 0.8453], ["Hf", 0.1921, 0.4701, 0.819], ["Hf", 0.6202, 0.1609, 0.9326], ["O", 0.3174, 0.1621, 0.6678], ["O", 0.8833, 0.1116, 0.8553], ["O", 0.3356, 0.6369, 0.7909], ["O", 0.9241, 0.6305, 0.7176], ["Hf", 0.7965, 0.4799, 0.8762], ["O", 0.7356, 0.3162, 0.8457], ["Sc", 0.0623, 0.359, 0.7006], ["Sc", 0.1566, 0.98, 0.6955], ["O", 0.9652, 0.1622, 0.72], ["O", 0.8706, 0.6073, 0.8365], ["O", 0.3106, 0.3473, 0.9096], ["Hf", 0.0421, 0.8115, 0.925], ["O", 0.9968, 0.488, 0.9631], ["O", 0.9877, 0.9505, 0.8438], ["Hf", 0.3294, 0.0251, 0.7595], ["O", 0.8357, 0.1718, 0.961], ["O", 0.9705, 0.6305, 0.899], ["Sc", 0.6244, 0.6537, 0.7933], ["O", 0.2273, 0.3548, 0.7265], ["O", 0.2742, 0.1434, 0.727], ["Hf", 0.4686, 0.8265, 0.8183], ["O", 0.6934, 0.0398, 0.9077], ["Hf", 0.1992, 0.184, 0.9364], ["O", 0.3375, 0.6385, 0.8499], ["Sc", 0.6781, 0.6468, 0.9298], ["O", 0.684, 0.8371, 0.9615], ["Sc", 0.6936, 0.1194, 0.861], ["O", 0.4721, 0.9542, 0.8552], ["Hf", 0.3236, 0.2561, 0.8132], ["O", 0.7592, 0.2724, 0.7804], ["O", 0.1612, 0.8419, 0.6651], ["Sc", 0.5067, 0.5859, 0.8629], ["O", 0.2309, 0.8324, 0.9044], ["O", 0.8283, 0.173, 0.6686], ["Hf", 0.8215, 0.9903, 0.9314], ["O", 0.8443, 0.6757, 0.96], ["O", 0.7592, 0.3463, 0.7183], ["Hf", 0.0763, 0.1344, 0.8691], ["O", 0.738, 0.7426, 0.7247], ["O", 0.5115, 0.4875, 0.6678], ["O", 0.2243, 0.8528, 0.7288], ["O", 0.18, 0.0524, 0.7859], ["Hf", 0.6576, 0.149, 0.6962], ["Hf", 0.9854, 0.3596, 0.9302], ["Hf", 0.0183, 0.8045, 0.8212], ["O", 0.1686, 0.3421, 0.962], ["O", 0.6689, 0.3311, 0.6657], ["O", 0.9968, 0.9925, 0.6687], ["O", 0.0116, 0.4955, 0.6681], ["O", 0.1996, 0.3134, 0.7885], ["O", 0.5463, 0.4066, 0.7219], ["Hf", 0.3582, 0.3337, 0.6976], ["O", 0.1981, 0.3168, 0.8467], ["Hf", 0.3443, 0.5337, 0.932], ["O", 0.6118, 0.8391, 0.781], ["Hf", 0.1025, 0.1647, 0.753], ["O", 0.5075, 0.0084, 0.9629], ["O", 0.8447, 0.8009, 0.7942], ["Hf", 0.6353, 0.3335, 0.7566], ["O", 0.6665, 0.0319, 0.8168], ["O", 0.3612, 0.8864, 0.7856], ["O", 0.4991, 0.1516, 0.8985], ["O", 0.008, 0.1767, 0.9129], ["Hf", 0.1956, 0.6718, 0.7641], ["Hf", 0.3279, 0.9986, 0.8752], ["O", 0.1478, 0.0249, 0.9041], ["O", 0.4581, 0.2297, 0.7841], ["Hf", 0.895, 0.7406, 0.7499], ["Sc", 0.1591, 0.6826, 0.6917], ["O", 0.5122, 0.6614, 0.9067], ["O", 0.5049, 0.0214, 0.6671], ["O", 0.0058, 0.0182, 0.9618], ["O", 0.502, 0.5178, 0.9611], ["O", 0.1493, 0.8362, 0.9631], ["O", 0.2781, 0.1292, 0.8502], ["O", 0.1873, 0.3374, 0.6677], ["O", 0.049, 0.7297, 0.7803], ["Sc", 0.8203, 0.9577, 0.8199], ["Sc", 0.1659, 0.6536, 0.8757], ["O", 0.4778, 0.473, 0.8213], ["O", 0.688, 0.8495, 0.6672], ["O", 0.8534, 0.8368, 0.9127], ["O", 0.1637, 0.5079, 0.909], ["O", 0.0037, 0.9452, 0.7304], ["Hf", 0.7323, 0.5096, 0.6947], ["O", 0.6627, 0.324, 0.962], ["O", 0.0588, 0.4855, 0.7869], ["O", 0.7273, 0.539, 0.7731]]}, "structure_after_r2scan": {"lattice_angstrom": [[9.228, 5.328, 0.0], [-9.228, 5.328, 0.0], [0.0, 0.0, 43.567]], "sites_fractional": [["Si", 0.0011, 0.4979, 0.6299], ["Si", 0.1638, 0.8324, 0.6271], ["Si", 0.9966, 0.9972, 0.6296], ["Si", 0.1697, 0.3335, 0.6293], ["Si", 0.3321, 0.6684, 0.6307], ["Si", 0.33, 0.1639, 0.629], ["Si", 0.5014, 0.4993, 0.6298], ["Si", 0.6672, 0.834, 0.6296], ["Si", 0.4987, 0.0008, 0.6294], ["Si", 0.6657, 0.3316, 0.6281], ["Si", 0.8321, 0.6654, 0.6273], ["Si", 0.832, 0.1667, 0.6298], ["C", 0.165, 0.6656, 0.6146], ["C", 0.3323, 0.9996, 0.6146], ["C", 0.1644, 0.1645, 0.6151], ["C", 0.3349, 0.5017, 0.6157], ["C", 0.4996, 0.8338, 0.6158], ["C", 0.4978, 0.3311, 0.6149], ["C", 0.6648, 0.6663, 0.6146], ["C", 0.8334, 0.0011, 0.6152], ["C", 0.6664, 0.1658, 0.6145], ["C", 0.8341, 0.4979, 0.6145], ["C", 0.9982, 0.8336, 0.6139], ["C", 0.0009, 0.3317, 0.6156], ["Si", 0.1662, 0.6661, 0.5714], ["Si", 0.3335, 0.0002, 0.5712], ["Si", 0.1659, 0.166, 0.5715], ["Si", 0.3339, 0.5007, 0.5719], ["Si", 0.4998, 0.8332, 0.5719], ["Si", 0.4993, 0.3327, 0.5714], ["Si", 0.6656, 0.6664, 0.5714], ["Si", 0.8336, 0.0005, 0.5716], ["Si", 0.6667, 0.1663, 0.5713], ["Si", 0.8339, 0.4994, 0.5713], ["Si", 0.9995, 0.8336, 0.5709], ["Si", 0.0001, 0.3329, 0.5717], ["C", 0.1667, 0.5, 0.5569], ["C", 0.3333, 0.8333, 0.5569], ["C", 0.1667, 1.0, 0.5569], ["C", 0.3333, 0.3333, 0.5569], ["C", 0.5, 0.6667, 0.5569], ["C", 0.5, 0.1667, 0.5569], ["C", 0.6667, 0.5, 0.5569], ["C", 0.8333, 0.8333, 0.5569], ["C", 0.6667, 1.0, 0.5569], ["C", 0.8333, 0.3333, 0.5569], ["C", 0.0, 0.6667, 0.5569], ["C", 0.0, 0.1667, 0.5569], ["Si", 0.1667, 0.5, 0.5134], ["Si", 0.3333, 0.8333, 0.5134], ["Si", 0.1667, 1.0, 0.5134], ["Si", 0.3333, 0.3333, 0.5134], ["Si", 0.5, 0.6667, 0.5134], ["Si", 0.5, 0.1667, 0.5134], ["Si", 0.6667, 0.5, 0.5134], ["Si", 0.8333, 0.8333, 0.5134], ["Si", 0.6667, 1.0, 0.5134], ["Si", 0.8333, 0.3333, 0.5134], ["Si", 0.0, 0.6667, 0.5134], ["Si", 0.0, 0.1667, 0.5134], ["C", 0.1667, 0.6667, 0.499], ["C", 0.3333, 0.0, 0.499], ["C", 0.1667, 0.1667, 0.499], ["C", 0.3333, 0.5, 0.499], ["C", 0.5, 0.8333, 0.499], ["C", 0.5, 0.3333, 0.499], ["C", 0.6667, 0.6667, 0.499], ["C", 0.8333, 0.0, 0.499], ["C", 0.6667, 0.1667, 0.499], ["C", 0.8333, 0.5, 0.499], ["C", 0.0, 0.8333, 0.499], ["C", 0.0, 0.3333, 0.499], ["Si", 0.1667, 0.6667, 0.4556], ["Si", 0.3333, 0.0, 0.4556], ["Si", 0.1667, 0.1667, 0.4556], ["Si", 0.3333, 0.5, 0.4556], ["Si", 0.5, 0.8333, 0.4556], ["Si", 0.5, 0.3333, 0.4556], ["Si", 0.6667, 0.6667, 0.4556], ["Si", 0.8333, 0.0, 0.4556], ["Si", 0.6667, 0.1667, 0.4556], ["Si", 0.8333, 0.5, 0.4556], ["Si", 0.0, 0.8333, 0.4556], ["Si", 0.0, 0.3333, 0.4556], ["C", 1.0, 0.5, 0.4413], ["C", 0.1667, 0.8333, 0.4413], ["C", 0.0, 0.0, 0.4413], ["C", 0.1667, 0.3333, 0.4413], ["C", 0.3333, 0.6667, 0.4413], ["C", 0.3333, 0.1667, 0.4413], ["C", 0.5, 0.5, 0.4413], ["C", 0.6667, 0.8333, 0.4413], ["C", 0.5, 1.0, 0.4413], ["C", 0.6667, 0.3333, 0.4413], ["C", 0.8333, 0.6667, 0.4413], ["C", 0.8333, 0.1667, 0.4413], ["Si", 1.0, 0.5, 0.3978], ["Si", 0.1667, 0.8333, 0.3978], ["Si", 0.0, 0.0, 0.3978], ["Si", 0.1667, 0.3333, 0.3978], ["Si", 0.3333, 0.6667, 0.3978], ["Si", 0.3333, 0.1667, 0.3978], ["Si", 0.5, 0.5, 0.3978], ["Si", 0.6667, 0.8333, 0.3978], ["Si", 0.5, 1.0, 0.3978], ["Si", 0.6667, 0.3333, 0.3978], ["Si", 0.8333, 0.6667, 0.3978], ["Si", 0.8333, 0.1667, 0.3978], ["C", 0.1667, 0.6667, 0.3834], ["C", 0.3333, 0.0, 0.3834], ["C", 0.1667, 0.1667, 0.3834], ["C", 0.3333, 0.5, 0.3834], ["C", 0.5, 0.8333, 0.3834], ["C", 0.5, 0.3333, 0.3834], ["C", 0.6667, 0.6667, 0.3834], ["C", 0.8333, 0.0, 0.3834], ["C", 0.6667, 0.1667, 0.3834], ["C", 0.8333, 0.5, 0.3834], ["C", 0.0, 0.8333, 0.3834], ["C", 0.0, 0.3333, 0.3834], ["H", 0.1667, 0.6667, 0.3588], ["H", 0.3333, 0.0, 0.3588], ["H", 0.1667, 0.1667, 0.3588], ["H", 0.3333, 0.5, 0.3588], ["H", 0.5, 0.8333, 0.3588], ["H", 0.5, 0.3333, 0.3588], ["H", 0.6667, 0.6667, 0.3588], ["H", 0.8333, 0.0, 0.3588], ["H", 0.6667, 0.1667, 0.3588], ["H", 0.8333, 0.5, 0.3588], ["H", 0.0, 0.8333, 0.3588], ["H", 0.0, 0.3333, 0.3588], ["Si", 0.9997, 0.4995, 0.0002], ["Si", 0.1647, 0.8335, 0.9999], ["Si", 0.0005, 0.001, 0.0002], ["Si", 0.1669, 0.3347, 0.001], ["Si", 0.3325, 0.667, 0.0002], ["Si", 0.3361, 0.1663, 0.0008], ["Si", 0.5004, 0.5013, 0.9994], ["Si", 0.667, 0.8312, 0.9997], ["Si", 0.4997, 0.9982, 0.0002], ["Si", 0.666, 0.332, 0.9991], ["Si", 0.8361, 0.6668, 0.9982], ["Si", 0.8323, 0.1666, 0.0004], ["C", 0.1658, 0.6671, 0.0142], ["C", 0.3332, 0.9985, 0.0144], ["C", 0.1675, 0.1674, 0.0143], ["C", 0.3336, 0.4999, 0.0145], ["C", 0.501, 0.8323, 0.0141], ["C", 0.5013, 0.3351, 0.0139], ["C", 0.6684, 0.6658, 0.0135], ["C", 0.833, 0.0001, 0.0139], ["C", 0.6669, 0.1665, 0.0145], ["C", 0.833, 0.5, 0.0135], ["C", 0.9986, 0.8339, 0.0141], ["C", 0.9996, 0.3323, 0.0145], ["Si", 0.1664, 0.6668, 0.0576], ["Si", 0.3332, 0.9994, 0.0577], ["Si", 0.1667, 0.1667, 0.0578], ["Si", 0.3335, 0.4997, 0.0578], ["Si", 0.5003, 0.8331, 0.0575], ["Si", 0.5005, 0.334, 0.0575], ["Si", 0.6671, 0.6663, 0.0573], ["Si", 0.833, 0.9998, 0.0576], ["Si", 0.6668, 0.1667, 0.0577], ["Si", 0.833, 0.5002, 0.0572], ["Si", 0.9992, 0.8331, 0.0575], ["Si", 0.9997, 0.333, 0.0579], ["C", 0.1667, 0.5, 0.0721], ["C", 0.3333, 0.8333, 0.0721], ["C", 0.1667, 1.0, 0.0721], ["C", 0.3333, 0.3333, 0.0721], ["C", 0.5, 0.6667, 0.0721], ["C", 0.5, 0.1667, 0.0721], ["C", 0.6667, 0.5, 0.0721], ["C", 0.8333, 0.8333, 0.0721], ["C", 0.6667, 1.0, 0.0721], ["C", 0.8333, 0.3333, 0.0721], ["C", 0.0, 0.6667, 0.0721], ["C", 0.0, 0.1667, 0.0721], ["Si", 0.1667, 0.5, 0.1156], ["Si", 0.3333, 0.8333, 0.1156], ["Si", 0.1667, 1.0, 0.1156], ["Si", 0.3333, 0.3333, 0.1156], ["Si", 0.5, 0.6667, 0.1156], ["Si", 0.5, 0.1667, 0.1156], ["Si", 0.6667, 0.5, 0.1156], ["Si", 0.8333, 0.8333, 0.1156], ["Si", 0.6667, 1.0, 0.1156], ["Si", 0.8333, 0.3333, 0.1156], ["Si", 0.0, 0.6667, 0.1156], ["Si", 0.0, 0.1667, 0.1156], ["C", 0.1667, 0.6667, 0.1301], ["C", 0.3333, 0.0, 0.1301], ["C", 0.1667, 0.1667, 0.1301], ["C", 0.3333, 0.5, 0.1301], ["C", 0.5, 0.8333, 0.1301], ["C", 0.5, 0.3333, 0.1301], ["C", 0.6667, 0.6667, 0.1301], ["C", 0.8333, 0.0, 0.1301], ["C", 0.6667, 0.1667, 0.1301], ["C", 0.8333, 0.5, 0.1301], ["C", 0.0, 0.8333, 0.1301], ["C", 0.0, 0.3333, 0.1301], ["Si", 0.1667, 0.6667, 0.1734], ["Si", 0.3333, 0.0, 0.1734], ["Si", 0.1667, 0.1667, 0.1734], ["Si", 0.3333, 0.5, 0.1734], ["Si", 0.5, 0.8333, 0.1734], ["Si", 0.5, 0.3333, 0.1734], ["Si", 0.6667, 0.6667, 0.1734], ["Si", 0.8333, 0.0, 0.1734], ["Si", 0.6667, 0.1667, 0.1734], ["Si", 0.8333, 0.5, 0.1734], ["Si", 0.0, 0.8333, 0.1734], ["Si", 0.0, 0.3333, 0.1734], ["C", 1.0, 0.5, 0.1877], ["C", 0.1667, 0.8333, 0.1877], ["C", 0.0, 0.0, 0.1877], ["C", 0.1667, 0.3333, 0.1877], ["C", 0.3333, 0.6667, 0.1877], ["C", 0.3333, 0.1667, 0.1877], ["C", 0.5, 0.5, 0.1877], ["C", 0.6667, 0.8333, 0.1877], ["C", 0.5, 1.0, 0.1877], ["C", 0.6667, 0.3333, 0.1877], ["C", 0.8333, 0.6667, 0.1877], ["C", 0.8333, 0.1667, 0.1877], ["Si", 1.0, 0.5, 0.2312], ["Si", 0.1667, 0.8333, 0.2312], ["Si", 0.0, 0.0, 0.2312], ["Si", 0.1667, 0.3333, 0.2312], ["Si", 0.3333, 0.6667, 0.2312], ["Si", 0.3333, 0.1667, 0.2312], ["Si", 0.5, 0.5, 0.2312], ["Si", 0.6667, 0.8333, 0.2312], ["Si", 0.5, 1.0, 0.2312], ["Si", 0.6667, 0.3333, 0.2312], ["Si", 0.8333, 0.6667, 0.2312], ["Si", 0.8333, 0.1667, 0.2312], ["C", 0.1667, 0.6667, 0.2456], ["C", 0.3333, 0.0, 0.2456], ["C", 0.1667, 0.1667, 0.2456], ["C", 0.3333, 0.5, 0.2456], ["C", 0.5, 0.8333, 0.2456], ["C", 0.5, 0.3333, 0.2456], ["C", 0.6667, 0.6667, 0.2456], ["C", 0.8333, 0.0, 0.2456], ["C", 0.6667, 0.1667, 0.2456], ["C", 0.8333, 0.5, 0.2456], ["C", 0.0, 0.8333, 0.2456], ["C", 0.0, 0.3333, 0.2456], ["H", 0.1667, 0.6667, 0.2702], ["H", 0.3333, 0.0, 0.2702], ["H", 0.1667, 0.1667, 0.2702], ["H", 0.3333, 0.5, 0.2702], ["H", 0.5, 0.8333, 0.2702], ["H", 0.5, 0.3333, 0.2702], ["H", 0.6667, 0.6667, 0.2702], ["H", 0.8333, 0.0, 0.2702], ["H", 0.6667, 0.1667, 0.2702], ["H", 0.8333, 0.5, 0.2702], ["H", 0.0, 0.8333, 0.2702], ["H", 0.0, 0.3333, 0.2702], ["O", 0.5293, 0.1025, 0.7395], ["O", 0.3316, 0.6584, 0.9633], ["O", 0.1503, 0.5518, 0.7261], ["Hf", 0.8169, 0.9266, 0.7015], ["O", 0.8086, 0.3236, 0.9083], ["O", 0.8283, 0.659, 0.6642], ["O", 0.8901, 0.0721, 0.7782], ["O", 0.3344, 0.1675, 0.9634], ["O", 0.3181, 0.6733, 0.6676], ["O", 0.0339, 0.4627, 0.8465], ["O", 0.6144, 0.7444, 0.8351], ["Hf", 0.6965, 0.0468, 0.7683], ["O", 0.6453, 0.5215, 0.8892], ["O", 0.6914, 0.0011, 0.7219], ["Sc", 0.8717, 0.4131, 0.8137], ["O", 0.1715, 0.799, 0.845], ["Hf", 0.1897, 0.4571, 0.819], ["Hf", 0.6155, 0.1541, 0.9329], ["O", 0.3134, 0.1573, 0.6675], ["O", 0.87, 0.089, 0.8554], ["O", 0.3322, 0.6256, 0.7906], ["O", 0.9206, 0.6209, 0.7187], ["Hf", 0.7857, 0.4635, 0.8774], ["O", 0.7269, 0.2957, 0.8476], ["Sc", 0.059, 0.3535, 0.7001], ["Sc", 0.1518, 0.9735, 0.695], ["O", 0.9634, 0.1539, 0.7184], ["O", 0.8595, 0.5814, 0.8362], ["O", 0.3106, 0.3433, 0.9096], ["Hf", 0.0358, 0.8006, 0.9255], ["O", 0.9959, 0.4846, 0.963], ["O", 0.9776, 0.9316, 0.8429], ["Hf", 0.3238, 0.0161, 0.7591], ["O", 0.8343, 0.1666, 0.9612], ["O", 0.9611, 0.6206, 0.8983], ["Sc", 0.6095, 0.6378, 0.7928], ["O", 0.2223, 0.3479, 0.7262], ["O", 0.267, 0.1346, 0.7266], ["Hf", 0.4598, 0.8135, 0.8181], ["O", 0.6883, 0.0315, 0.9084], ["Hf", 0.1971, 0.1782, 0.9359], ["O", 0.3297, 0.624, 0.8501], ["Sc", 0.6737, 0.6405, 0.93], ["O", 0.6821, 0.832, 0.9617], ["Sc", 0.6816, 0.0974, 0.8618], ["O", 0.4617, 0.937, 0.8553], ["Hf", 0.3108, 0.2377, 0.8126], ["O", 0.7517, 0.2597, 0.7808], ["O", 0.1585, 0.8361, 0.665], ["Sc", 0.5, 0.5745, 0.8633], ["O", 0.2213, 0.8177, 0.9042], ["O", 0.8265, 0.1715, 0.6682], ["Hf", 0.8188, 0.9838, 0.9319], ["O", 0.842, 0.6709, 0.9599], ["O", 0.7552, 0.3401, 0.7189], ["Hf", 0.063, 0.113, 0.8688], ["O", 0.7333, 0.7233, 0.7214], ["O", 0.5063, 0.4845, 0.6677], ["O", 0.2223, 0.8479, 0.728], ["O", 0.1745, 0.0466, 0.7847], ["Hf", 0.6569, 0.1462, 0.6957], ["Hf", 0.9831, 0.3514, 0.9312], ["Hf", 0.0034, 0.7802, 0.8216], ["O", 0.1656, 0.3364, 0.9618], ["O", 0.6679, 0.3303, 0.666], ["O", 0.9928, 0.9869, 0.6683], ["O", 0.0131, 0.4944, 0.6679], ["O", 0.1935, 0.3041, 0.7875], ["O", 0.5379, 0.3915, 0.7214], ["Hf", 0.3539, 0.3281, 0.6971], ["O", 0.1798, 0.2914, 0.8454], ["Hf", 0.3412, 0.5286, 0.9325], ["O", 0.6054, 0.826, 0.7801], ["Hf", 0.0962, 0.1561, 0.7522], ["O", 0.5056, 0.0022, 0.963], ["O", 0.833, 0.7837, 0.7943], ["Hf", 0.6298, 0.3242, 0.7566], ["O", 0.6567, 0.016, 0.8166], ["O", 0.3565, 0.8763, 0.7853], ["O", 0.4927, 0.1375, 0.8983], ["O", 0.0045, 0.1684, 0.9125], ["Hf", 0.19, 0.6617, 0.7645], ["Hf", 0.3193, 0.9841, 0.8753], ["O", 0.1436, 0.0146, 0.9042], ["O", 0.4522, 0.2185, 0.7842], ["Hf", 0.8873, 0.7315, 0.75], ["Sc", 0.1644, 0.6803, 0.6914], ["O", 0.5087, 0.6553, 0.9067], ["O", 0.5039, 0.0194, 0.6669], ["O", 0.0036, 0.0144, 0.9618], ["O", 0.5002, 0.5141, 0.9612], ["O", 0.1485, 0.8328, 0.9628], ["O", 0.2686, 0.1106, 0.8495], ["O", 0.1842, 0.3341, 0.6673], ["O", 0.0469, 0.7277, 0.7796], ["Sc", 0.8106, 0.9419, 0.8187], ["Sc", 0.1577, 0.6379, 0.8757], ["O", 0.4612, 0.4585, 0.8215], ["O", 0.6835, 0.8465, 0.6666], ["O", 0.8496, 0.8308, 0.9125], ["O", 0.1597, 0.5, 0.9095], ["O", 0.9956, 0.9346, 0.73], ["Hf", 0.7291, 0.51, 0.6955], ["O", 0.6597, 0.319, 0.9619], ["O", 0.0553, 0.4794, 0.788], ["O", 0.7112, 0.53, 0.7716]]}, "definitions": "The barrier for holes is the channel's valence edge less the insulator's, and that for electrons is the insulator's conduction edge less the channel's. By our own rule, the glass's valence edge passes over one filled level for every 20 anions, which in oxides usually puts it 0.2 to 0.7 eV under the highest, and with nitrogen can put it further. Its conduction edge passes over up to as many empty levels that are spread over fewer than ten atoms.", "run_times": ["r²SCAN and HSE06 on the channel's crystal (8 atoms): 8 s on 16 vCPUs (Intel Xeon).", "melt, quench and vibrations of the glass with PET-MAD, 6 runs (97 atoms): 1,925 to 2,149 s each on 4 vCPUs (AMD EPYC).", "r²SCAN relaxation of the glass in the DFT code, 6 runs (97 atoms): 108 to 354 s each on 16 vCPUs (AMD EPYC, Intel Xeon).", "levels of the glass in the DFT code, once with HSE06 and twice with dielectric-dependent PBE0, 6 runs (97 atoms): 325 to 1,279 s each on 16 vCPUs (AMD EPYC, Intel Xeon).", "melt and quench of the insulator on the channel with PET-MAD, 10 runs (274 atoms): 1,068 to 1,601 s each on 16 vCPUs (AMD EPYC).", "r²SCAN relaxation of the stack in the DFT code, 10 runs (370 atoms): 255 to 606 s each on 16 vCPUs (Intel Xeon)."]}